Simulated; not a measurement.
{"formula": "LiSnO(AsO4)", "space_group": "C2/c", "property": "Bader charges", "method": {"name": "r²SCAN, with Bader's analysis of the density", "program": "our DFT code", "known_error": "In our tests on over 100 crystals, our DFT code's and VASP's mean charges of an element differed by 0.01 e in the median, and by about 0.3 e at most, in perchlorates, where our DFT code's match a calculation with all the electrons."}, "notes": ["Sites are numbered by element in the order of the structure's list, and are given only where an element's atoms differ by 0.05 e or more.", "A Bader charge is not an oxidation state: in a salt it's usually smaller, and in an alloy it also counts how the atoms share the space.", "Our own script averages the atoms' charges, and gives any maximum of the density on a bond between two like atoms of a non-metal or metalloid to those atoms.", "The values leave out spin–orbit coupling.", "The remaining notes are on the crystal's structure and ground state.", "The gap in r²SCAN is typically 20 to 30% too narrow, by our tests."], "structure": {"cell": {"a": 7.62, "b": 8.255, "c": 7.337, "beta": 118.51}, "sites": [["Li", "4e", 0, 0.3098, 0.25], ["Sn", "4a", 0, 0, 0], ["As", "4e", 0, 0.6367, 0.25], ["O", "4e", 0, 0.0834, 0.25], ["O", "8f", 0.0039, 0.2496, 0.5612], ["O", "8f", 0.1879, 0.5002, 0.8483]], "relaxed_in": "r²SCAN", "starting_structure": "a calculated one from the Alexandria database"}, "values": {"mean_charges_e": {"Li": 0.91, "Sn": 2.68, "As": 2.87, "O": -1.29}, "charges_of_unlike_sites_e": {"O1": -1.32, "O2": -1.27, "O3": -1.29}, "mean_basin_volumes_Å3": {"Li": 3.3, "Sn": 9.8, "As": 7.8, "O": 16.1}}, "ground_state": {"method": "r²SCAN", "program": "our DFT code", "energy_above_hull_meV_per_atom": 13, "magnetic_order": "none"}, "run_times": {"this_property": ["Our DFT code, r²SCAN single point with Bader charges (16 atoms, 180 k-points): 9 s on 16 vCPUs (Intel Xeon)."]}}